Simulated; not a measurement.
{"series": "Core levels after adsorption of BF3 on hydroxylated HfO₂", "what_changes": "its form and face", "about": "These values are gathered from the members' own records, and the series may have further members that aren't given here. A pair of members is compared in the methods that have both. The methods disagree on it if two put it in opposite orders, each by more than any stated margin, and it's otherwise too close to tell if one is within that margin. Signs are counted likewise. A percentage is null where the mean size is within the margin. Agreement between methods doesn't show that they're right.", "quantities": [{"quantity": "B 1s binding energy from the clean face's vacuum level, in eV", "methods_and_checks": ["Plane-wave PAW DFT in VASP 6.6.1, as the difference of total energies with and without a core hole, corrected on a surface for the hole's periodic images. Each functional takes the same structure, which r²SCAN+rVV10 in our DFT code relaxed, mostly from a learned potential's proposal. Each element's binding energies are tied to one measured line, so the functionals' agreement on their size shows little, and it's their changes between members that test them. The runs have a frozen core, and on our test molecules r²SCAN's 2p shifts of Al, Si, P and S were on average 6 to 7% larger than all-electron PySCF's, by up to 0.6 eV, and some metals' were off by as large a share or more. A small shift whose initial- and final-state parts nearly cancel can be off by a larger one. A member with unlike atoms of an element gives the sort that its note names. Unless the quantity names an element, that atom can be of another element from one member to the next, as the one that binds comes first. Outside metals each face has its own zero, its vacuum level, so a change of binding energy between faces includes that of their potentials, and spectra wouldn't show it as it stands. Members can differ in their site and coverage, and their own records have the known errors."], "members": [{"member": "hydroxylated monoclinic HfO₂(-111), with 2.3 terminal OH and 2.3 bridging OH per nm²", "note": "1s of B in BF3, bonded to 3 F, and to O of the surface; its sort is unchecked against measurements", "r²SCAN": 199.53, "HSE06": 199.44, "PBEsol": 199.4}, {"member": "hydroxylated monoclinic HfO₂(001), with 7.6 bridging OH per nm²", "note": "1s of B in BF3, bonded to 3 F, and to O of the surface; its sort is unchecked against measurements", "r²SCAN": 199.28, "HSE06": 199.2, "PBEsol": 199.18}, {"member": "amorphous HfO₂ with 6.7 OH per nm²", "note": "1s of B in BF3, bonded to 3 F, and to O of the surface; its sort is unchecked against measurements", "r²SCAN": 198.63, "HSE06": 198.55, "PBEsol": 198.51}], "agreement": {"margin": 0.1, "all methods": {"on_each_member's_sign": {"agree": 3, "disagree": 0}, "on_each_pair's_order": {"agree": 3, "disagree": 0}}, "HSE06 against r²SCAN": {"on_each_member's_sign": {"agree": 3, "disagree": 0}, "on_each_pair's_order": {"agree": 3, "disagree": 0}, "mean_difference": -0.0833, "mean_absolute_difference_as_percent_of_the_mean_size": 0.0, "mean_absolute_difference_in_changes_between_members_as_percent_of_their_mean_size": 1.1}, "PBEsol against r²SCAN": {"on_each_member's_sign": {"agree": 3, "disagree": 0}, "on_each_pair's_order": {"agree": 3, "disagree": 0}, "mean_difference": -0.117, "mean_absolute_difference_as_percent_of_the_mean_size": 0.1, "mean_absolute_difference_in_changes_between_members_as_percent_of_their_mean_size": 3.3}}}, {"quantity": "shift from free BF3's B bonded to 3 F, in eV", "methods_and_checks": ["Plane-wave PAW DFT in VASP 6.6.1, as the difference of total energies with and without a core hole, corrected on a surface for the hole's periodic images. Each functional takes the same structure, which r²SCAN+rVV10 in our DFT code relaxed, mostly from a learned potential's proposal. Each element's binding energies are tied to one measured line, so the functionals' agreement on their size shows little, and it's their changes between members that test them. The runs have a frozen core, and on our test molecules r²SCAN's 2p shifts of Al, Si, P and S were on average 6 to 7% larger than all-electron PySCF's, by up to 0.6 eV, and some metals' were off by as large a share or more. A small shift whose initial- and final-state parts nearly cancel can be off by a larger one. A member with unlike atoms of an element gives the sort that its note names. Unless the quantity names an element, that atom can be of another element from one member to the next, as the one that binds comes first. Outside metals each face has its own zero, its vacuum level, so a change of binding energy between faces includes that of their potentials, and spectra wouldn't show it as it stands. Members can differ in their site and coverage, and their own records have the known errors."], "members": [{"member": "hydroxylated monoclinic HfO₂(-111), with 2.3 terminal OH and 2.3 bridging OH per nm²", "note": "1s of B in BF3, bonded to 3 F, and to O of the surface; counted from free BF3's B bonded to 3 F; its sort is unchecked against measurements", "r²SCAN": -3.38, "HSE06": -3.42, "PBEsol": -3.35}, {"member": "hydroxylated monoclinic HfO₂(001), with 7.6 bridging OH per nm²", "note": "1s of B in BF3, bonded to 3 F, and to O of the surface; counted from free BF3's B bonded to 3 F; its sort is unchecked against measurements", "r²SCAN": -3.63, "HSE06": -3.66, "PBEsol": -3.57}, {"member": "amorphous HfO₂ with 6.7 OH per nm²", "note": "1s of B in BF3, bonded to 3 F, and to O of the surface; counted from free BF3's B bonded to 3 F; its sort is unchecked against measurements", "r²SCAN": -4.28, "HSE06": -4.31, "PBEsol": -4.23}], "agreement": {"margin": 0.1, "all methods": {"on_each_member's_sign": {"agree": 3, "disagree": 0}, "on_each_pair's_order": {"agree": 3, "disagree": 0}}, "HSE06 against r²SCAN": {"on_each_member's_sign": {"agree": 3, "disagree": 0}, "on_each_pair's_order": {"agree": 3, "disagree": 0}, "mean_difference": -0.0333, "mean_absolute_difference_as_percent_of_the_mean_size": 0.9, "mean_absolute_difference_in_changes_between_members_as_percent_of_their_mean_size": 1.1}, "PBEsol against r²SCAN": {"on_each_member's_sign": {"agree": 3, "disagree": 0}, "on_each_pair's_order": {"agree": 3, "disagree": 0}, "mean_difference": 0.0467, "mean_absolute_difference_as_percent_of_the_mean_size": 1.2, "mean_absolute_difference_in_changes_between_members_as_percent_of_their_mean_size": 3.3}}}, {"quantity": "F 1s binding energy from the clean face's vacuum level, in eV", "methods_and_checks": ["Plane-wave PAW DFT in VASP 6.6.1, as the difference of total energies with and without a core hole, corrected on a surface for the hole's periodic images. Each functional takes the same structure, which r²SCAN+rVV10 in our DFT code relaxed, mostly from a learned potential's proposal. Each element's binding energies are tied to one measured line, so the functionals' agreement on their size shows little, and it's their changes between members that test them. The runs have a frozen core, and on our test molecules r²SCAN's 2p shifts of Al, Si, P and S were on average 6 to 7% larger than all-electron PySCF's, by up to 0.6 eV, and some metals' were off by as large a share or more. A small shift whose initial- and final-state parts nearly cancel can be off by a larger one. A member with unlike atoms of an element gives the sort that its note names. Unless the quantity names an element, that atom can be of another element from one member to the next, as the one that binds comes first. Outside metals each face has its own zero, its vacuum level, so a change of binding energy between faces includes that of their potentials, and spectra wouldn't show it as it stands. Members can differ in their site and coverage, and their own records have the known errors."], "members": [{"member": "hydroxylated monoclinic HfO₂(-111), with 2.3 terminal OH and 2.3 bridging OH per nm²", "note": "1s of F in BF3, bonded to B, and to Hf of the surface; its sort is unchecked against measurements", "r²SCAN": 691.61, "HSE06": 691.57, "PBEsol": 691.55}, {"member": "hydroxylated monoclinic HfO₂(001), with 7.6 bridging OH per nm²", "note": "1s of F in BF3, bonded to B, and to Hf of the surface; its sort is unchecked against measurements", "r²SCAN": 691.33, "HSE06": 691.29, "PBEsol": 691.29}, {"member": "amorphous HfO₂ with 6.7 OH per nm²", "note": "1s of F in BF3, bonded to B, and to Hf of the surface; its sort is unchecked against measurements", "r²SCAN": 690.71, "HSE06": 690.68, "PBEsol": 690.65}], "agreement": {"margin": 0.1, "all methods": {"on_each_member's_sign": {"agree": 3, "disagree": 0}, "on_each_pair's_order": {"agree": 3, "disagree": 0}}, "HSE06 against r²SCAN": {"on_each_member's_sign": {"agree": 3, "disagree": 0}, "on_each_pair's_order": {"agree": 3, "disagree": 0}, "mean_difference": -0.0367, "mean_absolute_difference_as_percent_of_the_mean_size": 0.0, "mean_absolute_difference_in_changes_between_members_as_percent_of_their_mean_size": 1.1}, "PBEsol against r²SCAN": {"on_each_member's_sign": {"agree": 3, "disagree": 0}, "on_each_pair's_order": {"agree": 3, "disagree": 0}, "mean_difference": -0.0533, "mean_absolute_difference_as_percent_of_the_mean_size": 0.0, "mean_absolute_difference_in_changes_between_members_as_percent_of_their_mean_size": 2.2}}}, {"quantity": "shift from free BF3's F bonded to B, in eV", "methods_and_checks": ["Plane-wave PAW DFT in VASP 6.6.1, as the difference of total energies with and without a core hole, corrected on a surface for the hole's periodic images. Each functional takes the same structure, which r²SCAN+rVV10 in our DFT code relaxed, mostly from a learned potential's proposal. Each element's binding energies are tied to one measured line, so the functionals' agreement on their size shows little, and it's their changes between members that test them. The runs have a frozen core, and on our test molecules r²SCAN's 2p shifts of Al, Si, P and S were on average 6 to 7% larger than all-electron PySCF's, by up to 0.6 eV, and some metals' were off by as large a share or more. A small shift whose initial- and final-state parts nearly cancel can be off by a larger one. A member with unlike atoms of an element gives the sort that its note names. Unless the quantity names an element, that atom can be of another element from one member to the next, as the one that binds comes first. Outside metals each face has its own zero, its vacuum level, so a change of binding energy between faces includes that of their potentials, and spectra wouldn't show it as it stands. Members can differ in their site and coverage, and their own records have the known errors."], "members": [{"member": "hydroxylated monoclinic HfO₂(-111), with 2.3 terminal OH and 2.3 bridging OH per nm²", "note": "1s of F in BF3, bonded to B, and to Hf of the surface; counted from free BF3's F bonded to B; its sort is unchecked against measurements", "r²SCAN": -3.2, "HSE06": -3.25, "PBEsol": -3.23}, {"member": "hydroxylated monoclinic HfO₂(001), with 7.6 bridging OH per nm²", "note": "1s of F in BF3, bonded to B, and to Hf of the surface; counted from free BF3's F bonded to B; its sort is unchecked against measurements", "r²SCAN": -3.48, "HSE06": -3.52, "PBEsol": -3.5}, {"member": "amorphous HfO₂ with 6.7 OH per nm²", "note": "1s of F in BF3, bonded to B, and to Hf of the surface; counted from free BF3's F bonded to B; its sort is unchecked against measurements", "r²SCAN": -4.1, "HSE06": -4.14, "PBEsol": -4.14}], "agreement": {"margin": 0.1, "all methods": {"on_each_member's_sign": {"agree": 3, "disagree": 0}, "on_each_pair's_order": {"agree": 3, "disagree": 0}}, "HSE06 against r²SCAN": {"on_each_member's_sign": {"agree": 3, "disagree": 0}, "on_each_pair's_order": {"agree": 3, "disagree": 0}, "mean_difference": -0.0433, "mean_absolute_difference_as_percent_of_the_mean_size": 1.2, "mean_absolute_difference_in_changes_between_members_as_percent_of_their_mean_size": 1.1}, "PBEsol against r²SCAN": {"on_each_member's_sign": {"agree": 3, "disagree": 0}, "on_each_pair's_order": {"agree": 3, "disagree": 0}, "mean_difference": -0.03, "mean_absolute_difference_as_percent_of_the_mean_size": 0.8, "mean_absolute_difference_in_changes_between_members_as_percent_of_their_mean_size": 2.2}}}, {"quantity": "shift from the substrate's own line, of a surface atom that the species has changed, in eV", "methods_and_checks": ["Plane-wave PAW DFT in VASP 6.6.1, as the difference of total energies with and without a core hole, corrected on a surface for the hole's periodic images. Each functional takes the same structure, which r²SCAN+rVV10 in our DFT code relaxed, mostly from a learned potential's proposal. Each element's binding energies are tied to one measured line, so the functionals' agreement on their size shows little, and it's their changes between members that test them. The runs have a frozen core, and on our test molecules r²SCAN's 2p shifts of Al, Si, P and S were on average 6 to 7% larger than all-electron PySCF's, by up to 0.6 eV, and some metals' were off by as large a share or more. A small shift whose initial- and final-state parts nearly cancel can be off by a larger one. A member with unlike atoms of an element gives the sort that its note names. Unless the quantity names an element, that atom can be of another element from one member to the next, as the one that binds comes first. Outside metals each face has its own zero, its vacuum level, so a change of binding energy between faces includes that of their potentials, and spectra wouldn't show it as it stands. Members can differ in their site and coverage, and their own records have the known errors."], "members": [{"member": "hydroxylated monoclinic HfO₂(-111), with 2.3 terminal OH and 2.3 bridging OH per nm²", "note": "4f7/2 of surface Hf bonded to 6 O, and to F of the species; its sort is unchecked against measurements", "r²SCAN": 0.41, "HSE06": 0.46, "PBEsol": 0.38}, {"member": "hydroxylated monoclinic HfO₂(001), with 7.6 bridging OH per nm²", "note": "4f7/2 of surface Hf bonded to 6 O, and to F of the species; its sort is unchecked against measurements", "r²SCAN": 0.46, "HSE06": 0.49, "PBEsol": 0.44}, {"member": "amorphous HfO₂ with 6.7 OH per nm²", "note": "4f7/2 of surface Hf bonded to 6 O, and to F of the species; its sort is unchecked against measurements", "r²SCAN": 0.41, "HSE06": 0.44, "PBEsol": 0.39}], "agreement": {"margin": 0.1, "all methods": {"on_each_member's_sign": {"agree": 3, "disagree": 0}, "on_each_pair's_order": {"agree": 0, "disagree": 0, "too_close_to_tell": 3}}, "HSE06 against r²SCAN": {"on_each_member's_sign": {"agree": 3, "disagree": 0}, "on_each_pair's_order": {"agree": 0, "disagree": 0, "too_close_to_tell": 3}, "mean_difference": 0.0367, "mean_absolute_difference_as_percent_of_the_mean_size": 8.6, "mean_absolute_difference_in_changes_between_members_as_percent_of_their_mean_size": null}, "PBEsol against r²SCAN": {"on_each_member's_sign": {"agree": 3, "disagree": 0}, "on_each_pair's_order": {"agree": 0, "disagree": 0, "too_close_to_tell": 3}, "mean_difference": -0.0233, "mean_absolute_difference_as_percent_of_the_mean_size": 5.5, "mean_absolute_difference_in_changes_between_members_as_percent_of_their_mean_size": null}}}]}